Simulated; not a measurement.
{"formula": "BN", "space_group": "P6_3/mmc", "property": "electronic permittivity and Born charges", "method": {"name": "HSE06 perturbation theory, with the ions held, on the structure from r²SCAN+rVV10", "program": "dft", "known_error": "In our tests of HSE06 on 19 crystals without moments, the electronic permittivity was typically 2% from the measured one, and at worst 35% too low."}, "notes": ["The indices and the reflectance, at normal incidence, hold well below the gap and above the vibrations, and the polarisability is by Clausius and Mossotti's relation. A single permittivity is a mean over directions, and the single index and the reflectance follow from the mean electronic permittivity. The principal indices are listed lowest first, and the birefringence is their spread.", "Tensors have x along a and y in the plane of a and b, and a Born tensor is that of the atom at its site's listed position, with a row for each direction of the field.", "The structure's stability wasn't tested in HSE06.", "The remaining notes are on the crystal's structure and ground state.", "A crystal with this formula and space group has been made, but this one began from another, predicted structure, and needn't have the same arrangement of atoms.", "The gap in r²SCAN+rVV10 is typically 20 to 30% too narrow, by our tests."], "structure": {"cell": {"a": 2.5, "c": 6.587}, "sites": [["B", "2b", 0, 0, 0.25], ["N", "2c", "1/3", "2/3", 0.25]], "relaxed_in": "r²SCAN+rVV10", "starting_structure": "a calculated one from the Alexandria database"}, "values": {"electronic_permittivity": 3.8, "refractive_index": 1.95, "principal_refractive_indices": [1.598, 2.103, 2.103], "birefringence": 0.505, "reflectance_below_the_gap": 0.104, "electronic_polarisability_Å3_per_formula_unit": 2.05, "electronic_permittivity_tensor": [[4.42, 0, 0], [0, 4.42, 0], [0, 0, 2.55]], "born_charges_e": [{"site": "B", "mean": 2.06, "tensor": [[2.73, 0, 0], [0, 2.73, 0], [0, 0, 0.74]]}, {"site": "N", "mean": -2.06, "tensor": [[-2.73, 0, 0], [0, -2.73, 0], [0, 0, -0.74]]}]}, "measured": ["Measured: electronic permittivity 4.95 (hexagonal, in the basal plane, 300 K).", "Measured: electronic permittivity 4.95 (hexagonal, in the basal plane).", "Measured: refractive index 1.8 (hexagonal).", "Measured: refractive index 1.952 (3-coordinated, at 589 nm, mean over crystal directions).", "Measured: size of the birefringence 0.9 (hexagonal layered (hBN), single crystal, at 250 nm, optically negative, imaging spectroscopic ellipsometry)."], "ground_state": {"method": "r²SCAN+rVV10", "program": "dft", "energy_above_hull_meV_per_atom": 0, "magnetic_order": "none"}, "run_times": {"this_property": ["HSE06 single point (4 atoms, 108 k-points): 6 s on 16 vCPUs (AMD EPYC).", "HSE06 DFPT permittivity and Born charges with their ground state (4 atoms, 108 k-points, 144-point k-mesh for the field's response in a reduced basis, 576-point k-mesh for the sum of the electric susceptibility, 50-point k-mesh for the exact exchange in that response): 65 s on 16 vCPUs (AMD EPYC).", "Together these used 19 vCPU-minutes."]}}